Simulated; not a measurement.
{"formula": "Bi12RuO20", "space_group": "I23", "property": "relaxed structure and formation energy", "method": {"name": "r²SCAN", "program": "dft", "known_error": "On oxides and halides in our tests, it missed measured formation enthalpies by 0.07 eV per atom and volumes by 1% on average. Its competing phases and elements may have used any of our builds. Put on one zero, their energies agreed within 0.13 meV per atom in nine of ten, but about one magnetic run in fifty ended in another state."}, "notes": ["The values with spin–orbit coupling rest on a further run, with no atom moved. All the others leave it out. In our tests on four compounds of Pb, formation energies lay 0.12 eV per atom below measured enthalpies on average without the coupling, and 0.03 below with it.", "The hull is built from a list of measured and predicted phases of these elements, in the same method. Most of those were relaxed by a learned potential and then loosely by DFT, which in a few left the potential's cell as it was.", "In our tests the cohesive energies of 22 transition metals missed by 0.4 eV per atom on average, and a compound carries its elements' errors in proportion.", "Without spin–orbit coupling, which lowers free atoms of Tl, Pb, Bi and Po, the cohesive energy is too high.", "A label such as O1 counts that element's sites, in the structure's order.", "The formation energy is relative to rhombohedral Bi, hcp Ru and O₂ molecules.", "Our list of phases has no other structure of this formula, so none was compared.", "The relaxed crystal is itself among the listed phases, one from the Materials Project.", "The gap in r²SCAN is typically 20 to 30% too narrow, by our tests.", "With spin–orbit coupling a gap in r²SCAN is usually too narrow, so it needn't be nearer the real one than the gap without."], "caution": "Some of these results are doubtful; see the notes after them.", "values": {"formation_energy_eV_per_atom": -1.234, "energy_above_hull_meV_per_atom": 41, "cohesive_energy_eV_per_atom": 3.98, "band_gap_eV": 1.12, "gap_is_direct": false, "least_direct_gap_eV": 1.13, "density_g_per_cm3": 9.08, "volume_Å3_per_atom": 16.24, "magnetic_order": "none", "formation_energy_with_spin_orbit_eV_per_atom": -1.081, "band_gap_with_spin_orbit_eV": 0.86, "least_direct_gap_with_spin_orbit_eV": 0.89, "dimensions_of_bonding": 3, "is_polar": false, "nearest_neighbours_Å": {"Ru–O": 1.88, "Bi–O": 2.08}, "neighbours": {"Bi": "5 O (3 at 2.08 to 2.23 and 2 at 2.59 to 2.62 Å) [1 more O at 3.13 Å]", "Ru": "4 O at 1.88 Å [RuO₄ tetrahedron]", "O1": "3 Bi at 2.23 Å", "O2": "1 Ru at 1.88 Å and 3 Bi at 2.62 Å", "O3": "3 Bi (1 at 2.08, 1 at 2.22 and 1 at 2.59 Å, the nearest two 121° apart)"}, "shortest_distances_of_other_pairs_Å": {"Bi–Bi": 3.62, "Bi–Ru": 3.74}, "lowest_mixture_of_other_formulas": [{"formula": "Bi2O3", "space_group": "P2_1/c", "share_of_atoms": 0.909, "formation_energy_eV_per_atom": -1.284, "structure_is_from": "the Materials Project"}, {"formula": "RuO2", "space_group": "P4_2/mnm", "share_of_atoms": 0.091, "formation_energy_eV_per_atom": -1.193, "structure_is_from": "the Materials Project"}], "energy_above_that_mixture_meV_per_atom": 41}, "structure": {"cell": {"a": 10.234}, "sites": [["Bi", "24f", 0.0166, 0.176, 0.3199], ["Ru", "2a", 0, 0, 0], ["O", "8c", 0.192, 0.192, 0.192], ["O", "8c", 0.3938, 0.3938, 0.3938], ["O", "24f", 0.0117, 0.3663, 0.7458]], "relaxed_in": "r²SCAN", "before_relaxation": {"source": "a calculated one from the Materials Project", "space_group": "I23", "cell": {"a": 10.332}, "sites": [["Bi", "24f", 0.0158, 0.1775, 0.3199], ["Ru", "2a", 0, 0, 0], ["O", "8c", 0.1924, 0.1924, 0.1924], ["O", "8c", 0.3937, 0.3937, 0.3937], ["O", "24f", 0.0101, 0.3686, 0.7501]]}}, "notes_on_the_results": {"notes": ["A learned potential took the relaxation's first steps, and DFT finished it. Its relaxation looked for no distortion of lower symmetry, except any that an order of spins or orbitals brings. A separate calculation of its harmonic phonons, in the same method, gave an imaginary mode. That may mean that the crystal would distort at 0 K. These values are for the structure as given.", "Through its 5 O, Bi shares an edge with 1 Bi, and corners with 8 Bi (Bi–O–Bi 108 to 121°) and 1 Ru. Through its 4 O, Ru shares corners with 12 Bi.", "No moments survive from a start with parallel spins. The first, coarse run had moments, which died in the relaxation.", "Other spin states of Ru were relaxed from the one that is given, of a net 0 μB per Ru, with any net moment held. They kept its symmetry, so another distortion could lower them. The state of 2 μB lies 956 meV per Ru higher. The state of 4 μB lies 924 meV per Ru higher, and has no gap, so it may well need such a distortion.", "The band gap is indirect, from P to H. The least direct gap lies at a point near k = (0.8, 0, 0). Here k is in the reciprocal axes of the conventional cell.", "Its band edges weren't searched for again with spin–orbit coupling, so its gap with that may be too wide."]}, "run_times": {"relaxation_and_ground_state": ["The learned potential PET-MAD, first guess at the structure, which DFT may not use (33 atoms): 9 s on 4 vCPUs (Intel Xeon).", "r²SCAN single point, 2 runs (33 atoms, 3×3×3 k-mesh): 18 s and 47 s (spin-polarised) on 4 vCPUs (Intel Xeon).", "r²SCAN relaxation, 2 runs (33 atoms, 5×5×5 k-mesh, spin-polarised): 50 s (7 steps) and 1.8 min (8 steps) on 16 vCPUs.", "r²SCAN relaxation (33 atoms, 5×5×5 k-mesh, 2 steps): 3 s on one H100 GPU.", "r²SCAN single point with band energies, 2 runs (33 atoms, 3×3×3 k-mesh): 64 s (bands at 23 k-points) and 89 s (bands at 25 k-points) on 4 vCPUs (Intel Xeon).", "r²SCAN+SOC single point with band energies (33 atoms, 3×3×3 k-mesh, bands at 10 k-points): 4 s on one H100 GPU.", "r²SCAN single point (33 atoms, 5×5×5 k-mesh, spin-polarised): 4.0 min on 4 vCPUs (Intel Xeon Platinum 8488C).", "r²SCAN relaxation (33 atoms, 3×3×3 k-mesh, spin-polarised, 9 steps): 15 s on one H100 GPU.", "r²SCAN relaxation, 2 runs (33 atoms, spin-polarised): 79 s (5×5×5 k-mesh, 2 steps) and 1.8 min (32 k-points, 6 steps) on 16 vCPUs (AMD EPYC).", "r²SCAN single point (33 atoms, 5×5×5 k-mesh, spin-polarised): 5.8 min on 4 vCPUs (AMD EPYC 7R43).", "r²SCAN relaxation (33 atoms, 3×3×3 k-mesh, spin-polarised, 7 steps): 2.5 min on 4 vCPUs (Intel Xeon Platinum 8488C).", "r²SCAN relaxation, 2 runs (33 atoms, 5×5×5 k-mesh, spin-polarised, 2 steps): 51 s each on 16 vCPUs (Intel Xeon).", "Together these used 3.1 vCPU-hours and 22 s of an H100."]}}